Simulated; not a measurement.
{"material": "amorphous Si₀.₆Ti₀.₄O₂ on GaN", "family": "amorphous insulators on GaN and silicon carbide", "design": {"channel": "GaN", "host": "Si", "guest": "Ti", "share": 0.4, "nitrogen": 0}, "what": "one periodic stack of amorphous Si₀.₆Ti₀.₄O₂ and GaN(0001), with two interfaces", "formula": "Ga120Ti16H18N120O89Si24", "method": "Quenched from the melt with the learned potential PET-MAD, and partly relaxed in r²SCAN with the channel's inner planes held. The barriers use this stack's line-up, HSE06 edges for the channel, and dielectric-dependent PBE0 edges for the vibrating glass. The channel is two mirrored halves, whose backs are capped with hydrogen and face each other across a gap.", "check_against_measurements": {"summary": "Barriers for holes were compared with 18 photoemission values from three groups, mostly of simple oxides on GaN. A change of insulator within one group's values was 0.63 eV off, against 1.03 eV for predicting no change, but among the metal oxides alone it was hardly better than predicting no change. Barriers for electrons failed the same check (1.6 eV off, no better than no change), and oxynitrides, the interface's own dipole and the other properties are unchecked.", "properties": {"barrier for holes": {"bar": "missed, with an error in a change of 0.63 eV, where 0.5 was allowed and predicting no change gives 1.03", "least_change_taken_as_resolved": "0.65 eV"}}, "failed": {"barrier for electrons": "an error in a change of 1.63 eV, against a bar of 0.50 and 1.60 for predicting no change"}}, "known_limit": "Against 12 measured cases on GaN and SiC, ten of this method's conduction edges were within about 0.8 eV, as often high as low. MgO's was about 3 eV too low, and that of an oxide of Al and Ti 1.5 eV too high. So a change in the barrier for electrons between insulators was no better than predicting none.", "caveats": ["By our own rule, a cell is partly crystallised if its cations' strongest Bragg peak is over half a perfect crystal's. Glassy ones have 0.15 to 0.4 of it, and some lie between.", "The hybrid's gaps of these glasses can miss those of real films by about 2 eV either way. Silica's is 9.9 eV against a measured 8.9 (Afanas'ev and Stesmans, 2000), and MgO's barriers on GaN are 2.3 eV for holes and 0.1 for electrons, against a measured 1.2 and 2.8 (Supardan and colleagues, 2019)."], "against_photoemission": "This very pair wasn't compared. In the check's SiO₂ on GaN, the barrier for holes is within 0.1 eV of the median of 2 series of measurements (whose values span 1.2 eV). This design may miss by another amount.", "quench_ps": 13.8, "partly_crystallised": false, "strongest_bragg_peak_of_the_cations": 0.193, "barriers_ev": {"electrons": 1.605, "holes": 2.306}, "r2scan_gap_at_one_k_point_ev": 2.38, "largest_force_left_ev_angstrom": 0.145, "structure_from_learned_potential": {"lattice_angstrom": [[9.567, 5.524, 0.0], [-9.567, 5.524, 0.0], [0.0, 0.0, 48.13]], "sites_fractional": [["Ga", 0.0026, 0.507, 0.5817], ["Ga", 0.1705, 0.8429, 0.5816], ["Ga", 0.9986, 0.0069, 0.582], ["Ga", 0.1646, 0.3382, 0.5835], ["Ga", 0.3336, 0.6723, 0.5834], ["Ga", 0.3371, 0.1739, 0.5833], ["Ga", 0.4976, 0.5056, 0.584], ["Ga", 0.6673, 0.8433, 0.5826], ["Ga", 0.5007, 0.0045, 0.5795], ["Ga", 0.665, 0.3379, 0.5822], ["Ga", 0.838, 0.6738, 0.5843], ["Ga", 0.834, 0.1771, 0.5818], ["N", 0.1705, 0.6769, 0.5693], ["N", 0.335, 0.0068, 0.5684], ["N", 0.1689, 0.1716, 0.5703], ["N", 0.3306, 0.5047, 0.57], ["N", 0.4999, 0.8368, 0.5683], ["N", 0.5003, 0.3413, 0.5696], ["N", 0.6694, 0.6742, 0.5717], ["N", 0.8325, 0.0079, 0.5688], ["N", 0.6657, 0.1715, 0.5686], ["N", 0.8335, 0.5059, 0.5699], ["N", 0.0024, 0.8407, 0.5696], ["N", 0.0005, 0.3395, 0.5686], ["Ga", 0.1679, 0.6682, 0.5289], ["Ga", 0.3331, 0.0008, 0.5283], ["Ga", 0.1673, 0.1675, 0.5294], ["Ga", 0.3328, 0.5004, 0.5295], ["Ga", 0.4998, 0.833, 0.5284], ["Ga", 0.4998, 0.3344, 0.5292], ["Ga", 0.6671, 0.6674, 0.53], ["Ga", 0.8329, 0.0008, 0.5287], ["Ga", 0.6671, 0.1674, 0.5283], ["Ga", 0.8335, 0.5009, 0.5292], ["Ga", 0.0001, 0.834, 0.529], ["Ga", 0.0005, 0.334, 0.5287], ["N", 0.0, 0.5, 0.5157], ["N", 0.1667, 0.8333, 0.5157], ["N", 0.0, 0.0, 0.5157], ["N", 0.1667, 0.3333, 0.5157], ["N", 0.3333, 0.6667, 0.5157], ["N", 0.3333, 0.1667, 0.5157], ["N", 0.5, 0.5, 0.5157], ["N", 0.6667, 0.8333, 0.5157], ["N", 0.5, 0.0, 0.5157], ["N", 0.6667, 0.3333, 0.5157], ["N", 0.8333, 0.6667, 0.5157], ["N", 0.8333, 0.1667, 0.5157], ["Ga", 0.0, 0.5, 0.475], ["Ga", 0.1667, 0.8333, 0.475], ["Ga", 0.0, 0.0, 0.475], ["Ga", 0.1667, 0.3333, 0.475], ["Ga", 0.3333, 0.6667, 0.475], ["Ga", 0.3333, 0.1667, 0.475], ["Ga", 0.5, 0.5, 0.475], ["Ga", 0.6667, 0.8333, 0.475], ["Ga", 0.5, 0.0, 0.475], ["Ga", 0.6667, 0.3333, 0.475], ["Ga", 0.8333, 0.6667, 0.475], ["Ga", 0.8333, 0.1667, 0.475], ["N", 0.1667, 0.6667, 0.4617], ["N", 0.3333, 1.0, 0.4617], ["N", 0.1667, 0.1667, 0.4617], ["N", 0.3333, 0.5, 0.4617], ["N", 0.5, 0.8333, 0.4617], ["N", 0.5, 0.3333, 0.4617], ["N", 0.6667, 0.6667, 0.4617], ["N", 0.8333, 1.0, 0.4617], ["N", 0.6667, 0.1667, 0.4617], ["N", 0.8333, 0.5, 0.4617], ["N", 0.0, 0.8333, 0.4617], ["N", 1.0, 0.3333, 0.4617], ["Ga", 0.1667, 0.6667, 0.4211], ["Ga", 0.3333, 1.0, 0.4211], ["Ga", 0.1667, 0.1667, 0.4211], ["Ga", 0.3333, 0.5, 0.4211], ["Ga", 0.5, 0.8333, 0.4211], ["Ga", 0.5, 0.3333, 0.4211], ["Ga", 0.6667, 0.6667, 0.4211], ["Ga", 0.8333, 1.0, 0.4211], ["Ga", 0.6667, 0.1667, 0.4211], ["Ga", 0.8333, 0.5, 0.4211], ["Ga", 0.0, 0.8333, 0.4211], ["Ga", 1.0, 0.3333, 0.4211], ["N", 0.0, 0.5, 0.4078], ["N", 0.1667, 0.8333, 0.4078], ["N", 0.0, 0.0, 0.4078], ["N", 0.1667, 0.3333, 0.4078], ["N", 0.3333, 0.6667, 0.4078], ["N", 0.3333, 0.1667, 0.4078], ["N", 0.5, 0.5, 0.4078], ["N", 0.6667, 0.8333, 0.4078], ["N", 0.5, 0.0, 0.4078], ["N", 0.6667, 0.3333, 0.4078], ["N", 0.8333, 0.6667, 0.4078], ["N", 0.8333, 0.1667, 0.4078], ["Ga", 0.0, 0.5, 0.3671], ["Ga", 0.1667, 0.8333, 0.3671], ["Ga", 0.0, 0.0, 0.3671], ["Ga", 0.1667, 0.3333, 0.3671], ["Ga", 0.3333, 0.6667, 0.3671], ["Ga", 0.3333, 0.1667, 0.3671], ["Ga", 0.5, 0.5, 0.3671], ["Ga", 0.6667, 0.8333, 0.3671], ["Ga", 0.5, 0.0, 0.3671], ["Ga", 0.6667, 0.3333, 0.3671], ["Ga", 0.8333, 0.6667, 0.3671], ["Ga", 0.8333, 0.1667, 0.3671], ["N", 0.1667, 0.6667, 0.3538], ["N", 0.3333, 1.0, 0.3538], ["N", 0.1667, 0.1667, 0.3538], ["N", 0.3333, 0.5, 0.3538], ["N", 0.5, 0.8333, 0.3538], ["N", 0.5, 0.3333, 0.3538], ["N", 0.6667, 0.6667, 0.3538], ["N", 0.8333, 1.0, 0.3538], ["N", 0.6667, 0.1667, 0.3538], ["N", 0.8333, 0.5, 0.3538], ["N", 0.0, 0.8333, 0.3538], ["N", 1.0, 0.3333, 0.3538], ["H", 0.3333, 1.0, 0.3326], ["H", 0.1667, 0.1667, 0.3326], ["H", 0.3333, 0.5, 0.3326], ["H", 0.5, 0.8333, 0.3326], ["H", 0.6667, 0.6667, 0.3326], ["H", 0.6667, 0.1667, 0.3326], ["H", 0.8333, 0.5, 0.3326], ["H", 0.0, 0.8333, 0.3326], ["H", 1.0, 0.3333, 0.3326], ["Ga", 0.9971, 0.4961, 0.0005], ["Ga", 0.1644, 0.8298, 0.9997], ["Ga", 0.0009, 0.9989, 0.0003], ["Ga", 0.1648, 0.3293, 0.9988], ["Ga", 0.3304, 0.665, 0.9991], ["Ga", 0.3337, 0.1639, 0.9988], ["Ga", 0.5015, 0.5006, 0.0066], ["Ga", 0.6653, 0.8303, 0.999], ["Ga", 0.4967, 0.9939, 0.9983], ["Ga", 0.6657, 0.3315, 0.0025], ["Ga", 0.8326, 0.6635, 0.0003], ["Ga", 0.8367, 0.1648, 0.9983], ["N", 0.1632, 0.6623, 0.0138], ["N", 0.3336, 0.9986, 0.013], ["N", 0.1713, 0.1668, 0.0135], ["N", 0.3319, 0.4983, 0.0122], ["N", 0.4991, 0.8302, 0.0131], ["N", 0.4988, 0.3321, 0.0142], ["N", 0.668, 0.6661, 0.0143], ["N", 0.8305, 0.9955, 0.0133], ["N", 0.6655, 0.1618, 0.0114], ["N", 0.8303, 0.4969, 0.0151], ["N", 0.9987, 0.8308, 0.0129], ["N", 0.0003, 0.3312, 0.0135], ["Ga", 0.1659, 0.6662, 0.0537], ["Ga", 0.3335, 0.9997, 0.0533], ["Ga", 0.1677, 0.1669, 0.0535], ["Ga", 0.3309, 0.4998, 0.054], ["Ga", 0.5001, 0.8331, 0.0533], ["Ga", 0.4993, 0.3315, 0.0549], ["Ga", 0.6688, 0.6686, 0.0547], ["Ga", 0.8329, 0.9995, 0.0534], ["Ga", 0.6668, 0.1647, 0.0531], ["Ga", 0.8337, 0.5001, 0.0545], ["Ga", 0.0005, 0.8335, 0.0535], ["Ga", 0.9997, 0.3329, 0.0535], ["N", 0.0, 0.5, 0.0673], ["N", 0.1667, 0.8333, 0.0673], ["N", 0.0, 0.0, 0.0673], ["N", 0.1667, 0.3333, 0.0673], ["N", 0.3333, 0.6667, 0.0673], ["N", 0.3333, 0.1667, 0.0673], ["N", 0.5, 0.5, 0.0673], ["N", 0.6667, 0.8333, 0.0673], ["N", 0.5, 0.0, 0.0673], ["N", 0.6667, 0.3333, 0.0673], ["N", 0.8333, 0.6667, 0.0673], ["N", 0.8333, 0.1667, 0.0673], ["Ga", 0.0, 0.5, 0.1079], ["Ga", 0.1667, 0.8333, 0.1079], ["Ga", 0.0, 0.0, 0.1079], ["Ga", 0.1667, 0.3333, 0.1079], ["Ga", 0.3333, 0.6667, 0.1079], ["Ga", 0.3333, 0.1667, 0.1079], ["Ga", 0.5, 0.5, 0.1079], ["Ga", 0.6667, 0.8333, 0.1079], ["Ga", 0.5, 0.0, 0.1079], ["Ga", 0.6667, 0.3333, 0.1079], ["Ga", 0.8333, 0.6667, 0.1079], ["Ga", 0.8333, 0.1667, 0.1079], ["N", 0.1667, 0.6667, 0.1212], ["N", 0.3333, 1.0, 0.1212], ["N", 0.1667, 0.1667, 0.1212], ["N", 0.3333, 0.5, 0.1212], ["N", 0.5, 0.8333, 0.1212], ["N", 0.5, 0.3333, 0.1212], ["N", 0.6667, 0.6667, 0.1212], ["N", 0.8333, 1.0, 0.1212], ["N", 0.6667, 0.1667, 0.1212], ["N", 0.8333, 0.5, 0.1212], ["N", 0.0, 0.8333, 0.1212], ["N", 1.0, 0.3333, 0.1212], ["Ga", 0.1667, 0.6667, 0.1619], ["Ga", 0.3333, 1.0, 0.1619], ["Ga", 0.1667, 0.1667, 0.1619], ["Ga", 0.3333, 0.5, 0.1619], ["Ga", 0.5, 0.8333, 0.1619], ["Ga", 0.5, 0.3333, 0.1619], ["Ga", 0.6667, 0.6667, 0.1619], ["Ga", 0.8333, 1.0, 0.1619], ["Ga", 0.6667, 0.1667, 0.1619], ["Ga", 0.8333, 0.5, 0.1619], ["Ga", 0.0, 0.8333, 0.1619], ["Ga", 1.0, 0.3333, 0.1619], ["N", 0.0, 0.5, 0.1752], ["N", 0.1667, 0.8333, 0.1752], ["N", 0.0, 0.0, 0.1752], ["N", 0.1667, 0.3333, 0.1752], ["N", 0.3333, 0.6667, 0.1752], ["N", 0.3333, 0.1667, 0.1752], ["N", 0.5, 0.5, 0.1752], ["N", 0.6667, 0.8333, 0.1752], ["N", 0.5, 0.0, 0.1752], ["N", 0.6667, 0.3333, 0.1752], ["N", 0.8333, 0.6667, 0.1752], ["N", 0.8333, 0.1667, 0.1752], ["Ga", 0.0, 0.5, 0.2158], ["Ga", 0.1667, 0.8333, 0.2158], ["Ga", 0.0, 0.0, 0.2158], ["Ga", 0.1667, 0.3333, 0.2158], ["Ga", 0.3333, 0.6667, 0.2158], ["Ga", 0.3333, 0.1667, 0.2158], ["Ga", 0.5, 0.5, 0.2158], ["Ga", 0.6667, 0.8333, 0.2158], ["Ga", 0.5, 0.0, 0.2158], ["Ga", 0.6667, 0.3333, 0.2158], ["Ga", 0.8333, 0.6667, 0.2158], ["Ga", 0.8333, 0.1667, 0.2158], ["N", 0.1667, 0.6667, 0.2291], ["N", 0.3333, 1.0, 0.2291], ["N", 0.1667, 0.1667, 0.2291], ["N", 0.3333, 0.5, 0.2291], ["N", 0.5, 0.8333, 0.2291], ["N", 0.5, 0.3333, 0.2291], ["N", 0.6667, 0.6667, 0.2291], ["N", 0.8333, 1.0, 0.2291], ["N", 0.6667, 0.1667, 0.2291], ["N", 0.8333, 0.5, 0.2291], ["N", 0.0, 0.8333, 0.2291], ["N", 1.0, 0.3333, 0.2291], ["H", 0.3333, 1.0, 0.2503], ["H", 0.1667, 0.1667, 0.2503], ["H", 0.3333, 0.5, 0.2503], ["H", 0.5, 0.8333, 0.2503], ["H", 0.6667, 0.6667, 0.2503], ["H", 0.6667, 0.1667, 0.2503], ["H", 0.8333, 0.5, 0.2503], ["H", 0.0, 0.8333, 0.2503], ["H", 1.0, 0.3333, 0.2503], ["O", 0.5586, 0.3602, 0.8117], ["O", 0.7275, 0.1205, 0.6682], ["O", 0.8151, 0.6275, 0.9631], ["O", 0.9901, 0.9612, 0.8344], ["O", 0.4694, 0.9794, 0.6198], ["Si", 0.483, 0.5847, 0.7797], ["O", 0.745, 0.0597, 0.8345], ["O", 0.8241, 0.1843, 0.6204], ["O", 0.1583, 0.4818, 0.8565], ["Si", 0.4558, 0.4887, 0.6536], ["O", 0.3701, 0.7086, 0.6208], ["O", 0.8029, 0.4673, 0.9194], ["O", 0.6649, 0.3151, 0.6195], ["Ti", 0.6281, 0.7992, 0.688], ["O", 0.9073, 0.268, 0.7132], ["O", 0.9507, 0.9938, 0.6192], ["Si", 0.6534, 0.1009, 0.8543], ["O", 0.1847, 0.828, 0.9622], ["O", 0.3304, 0.1169, 0.7511], ["O", 0.8789, 0.433, 0.6602], ["O", 0.8643, 0.1544, 0.9612], ["O", 0.0612, 0.8469, 0.7248], ["O", 0.5594, 0.4913, 0.8598], ["Si", 0.01, 0.1628, 0.9515], ["O", 0.9436, 0.4728, 0.9642], ["Si", 0.6968, 0.6058, 0.7336], ["O", 0.1856, 0.2315, 0.7414], ["Si", 0.3132, 0.813, 0.951], ["O", 0.5115, 0.3738, 0.921], ["O", 0.2966, 0.3723, 0.6631], ["O", 0.8388, 0.654, 0.7512], ["O", 0.0014, 0.883, 0.6732], ["O", 0.0177, 0.5776, 0.8247], ["Ti", 0.318, 0.756, 0.7813], ["O", 0.2482, 0.745, 0.855], ["O", 0.0472, 0.2137, 0.8588], ["O", 0.1251, 0.4617, 0.6641], ["O", 0.5174, 0.0901, 0.7226], ["O", 0.662, 0.3517, 0.9628], ["Si", 0.6088, 0.5091, 0.8276], ["O", 0.3868, 0.0207, 0.6664], ["O", 0.3106, 0.6738, 0.9618], ["O", 0.0618, 0.9683, 0.8886], ["O", 0.0124, 0.3935, 0.9035], ["O", 0.0199, 0.0309, 0.9636], ["Ti", 0.3582, 0.9235, 0.8449], ["O", 0.8336, 0.9726, 0.8784], ["Si", 0.9385, 0.9835, 0.9036], ["Si", 0.9872, 0.4231, 0.7266], ["Si", 0.1408, 0.3306, 0.6529], ["O", 0.4755, 0.5049, 0.6208], ["O", 0.3883, 0.188, 0.9623], ["Si", 0.2887, 0.1873, 0.7262], ["O", 0.3647, 0.1575, 0.6205], ["O", 0.6157, 0.2545, 0.6805], ["Ti", 0.7398, 0.2771, 0.6477], ["O", 0.2, 0.0855, 0.7011], ["Si", 0.1744, 0.6038, 0.8367], ["O", 0.1445, 0.309, 0.9612], ["Si", 0.9053, 0.6026, 0.8437], ["Si", 0.4445, 0.0669, 0.753], ["Ti", 0.1318, 0.3583, 0.8833], ["Si", 0.4961, 0.848, 0.6335], ["Ti", 0.0078, 0.6797, 0.7407], ["O", 0.8512, 0.4759, 0.865], ["O", 0.5051, 0.8696, 0.667], ["Si", 0.6171, 0.2541, 0.8055], ["O", 0.7872, 0.3431, 0.8046], ["Ti", 0.5178, 0.9831, 0.9151], ["O", 0.366, 0.9007, 0.7572], ["Si", 0.3518, 0.0205, 0.6342], ["Ti", 0.1703, 0.3542, 0.7632], ["Ti", 0.9614, 0.4464, 0.7891], ["Ti", 0.4957, 0.4878, 0.8961], ["Si", 0.57, 0.3648, 0.6934], ["O", 0.1112, 0.6663, 0.77], ["O", 0.5139, 0.9781, 0.8711], ["O", 0.5541, 0.5974, 0.8099], ["O", 1.0, 0.1835, 0.6649], ["O", 0.7429, 0.2008, 0.8794], ["O", 0.5726, 0.5618, 0.7558], ["O", 0.2425, 0.6054, 0.8077], ["O", 0.4531, 0.7106, 0.7721], ["O", 0.6391, 0.7733, 0.9631], ["O", 0.3098, 0.4161, 0.894], ["O", 0.1308, 0.3075, 0.6201], ["Si", 0.0447, 0.953, 0.7038], ["O", 0.1953, 0.8924, 0.622], ["O", 0.8857, 0.6972, 0.6216], ["O", 0.6344, 0.9188, 0.92], ["O", 0.5795, 0.6579, 0.9121], ["O", 0.5528, 0.1602, 0.7778], ["O", 0.9944, 0.7502, 0.8584], ["O", 0.235, 0.9852, 0.8488], ["O", 0.0107, 0.1414, 0.9172], ["O", 0.5102, 0.6404, 0.6685], ["O", 0.5685, 0.1502, 0.8332], ["O", 0.651, 0.8907, 0.6203], ["Ti", 0.8484, 0.0933, 0.6984], ["O", 0.0489, 0.5306, 0.6176], ["Si", 0.8206, 0.4938, 0.9523], ["O", 0.141, 0.4553, 0.7375], ["Ti", 0.0258, 0.793, 0.6447], ["O", 0.8965, 0.4235, 0.754], ["O", 0.783, 0.9203, 0.6688], ["O", 0.029, 0.3297, 0.7884], ["O", 0.4292, 0.3047, 0.7117], ["O", 0.5496, 0.1598, 0.9227], ["Si", 0.5178, 0.2618, 0.9417], ["Si", 0.6713, 0.799, 0.9307], ["Si", 0.0721, 0.9188, 0.8573], ["O", 0.3399, 0.8406, 0.9173], ["O", 0.0094, 0.566, 0.7124], ["O", 0.7801, 0.5963, 0.8258], ["O", 0.0849, 0.6867, 0.6612], ["O", 0.3334, 0.4404, 0.7799], ["O", 0.5579, 0.4361, 0.6655], ["O", 0.3785, 0.8844, 0.8103], ["Si", 0.0406, 0.531, 0.6505], ["O", 0.6934, 0.7226, 0.7134], ["O", 0.6858, 0.4797, 0.7141], ["Ti", 0.5492, 0.0504, 0.6879], ["O", 0.9423, 0.0128, 0.7137], ["Ti", 0.854, 0.0496, 0.6392], ["Ti", 0.8487, 0.3761, 0.8943], ["Ti", 0.9037, 0.0569, 0.8464], ["O", 0.467, 0.952, 0.9603], ["O", 0.8365, 0.8589, 0.9239], ["O", 0.6623, 0.9678, 0.7093]]}, "structure_after_r2scan": {"lattice_angstrom": [[9.567, 5.524, 0.0], [-9.567, 5.524, 0.0], [0.0, 0.0, 48.13]], "sites_fractional": [["Ga", 0.0023, 0.5031, 0.5823], ["Ga", 0.1701, 0.8395, 0.5816], ["Ga", 0.9981, 0.0035, 0.582], ["Ga", 0.1641, 0.3337, 0.584], ["Ga", 0.3328, 0.6681, 0.5833], ["Ga", 0.3373, 0.1699, 0.5838], ["Ga", 0.4965, 0.5008, 0.5846], ["Ga", 0.6667, 0.8393, 0.5824], ["Ga", 0.5006, 0.0007, 0.5796], ["Ga", 0.6654, 0.3345, 0.5827], ["Ga", 0.8377, 0.6693, 0.584], ["Ga", 0.8333, 0.1726, 0.5824], ["N", 0.1694, 0.673, 0.5695], ["N", 0.3352, 0.0034, 0.5686], ["N", 0.1693, 0.168, 0.5705], ["N", 0.3304, 0.5008, 0.5703], ["N", 0.4995, 0.8336, 0.5683], ["N", 0.5004, 0.3373, 0.57], ["N", 0.6683, 0.6699, 0.5719], ["N", 0.8319, 0.0045, 0.5688], ["N", 0.6656, 0.168, 0.5688], ["N", 0.8337, 0.5018, 0.5699], ["N", 0.0022, 0.8376, 0.5697], ["N", 1.0, 0.3355, 0.5691], ["Ga", 0.1675, 0.6676, 0.529], ["Ga", 0.3332, 0.0007, 0.5284], ["Ga", 0.1675, 0.1672, 0.5296], ["Ga", 0.3326, 0.4998, 0.5296], ["Ga", 0.4998, 0.8328, 0.5284], ["Ga", 0.4999, 0.3339, 0.5295], ["Ga", 0.6668, 0.6667, 0.53], ["Ga", 0.8329, 0.0008, 0.5287], ["Ga", 0.6672, 0.1672, 0.5286], ["Ga", 0.8335, 0.5003, 0.5293], ["Ga", 0.0001, 0.8338, 0.529], ["Ga", 0.0003, 0.3335, 0.529], ["N", 0.0, 0.5, 0.5157], ["N", 0.1667, 0.8333, 0.5157], ["N", 0.0, 0.0, 0.5157], ["N", 0.1667, 0.3333, 0.5157], ["N", 0.3333, 0.6667, 0.5157], ["N", 0.3333, 0.1667, 0.5157], ["N", 0.5, 0.5, 0.5157], ["N", 0.6667, 0.8333, 0.5157], ["N", 0.5, 0.0, 0.5157], ["N", 0.6667, 0.3333, 0.5157], ["N", 0.8333, 0.6667, 0.5157], ["N", 0.8333, 0.1667, 0.5157], ["Ga", 0.0, 0.5, 0.475], ["Ga", 0.1667, 0.8333, 0.475], ["Ga", 0.0, 0.0, 0.475], ["Ga", 0.1667, 0.3333, 0.475], ["Ga", 0.3333, 0.6667, 0.475], ["Ga", 0.3333, 0.1667, 0.475], ["Ga", 0.5, 0.5, 0.475], ["Ga", 0.6667, 0.8333, 0.475], ["Ga", 0.5, 0.0, 0.475], ["Ga", 0.6667, 0.3333, 0.475], ["Ga", 0.8333, 0.6667, 0.475], ["Ga", 0.8333, 0.1667, 0.475], ["N", 0.1667, 0.6667, 0.4617], ["N", 0.3333, 1.0, 0.4617], ["N", 0.1667, 0.1667, 0.4617], ["N", 0.3333, 0.5, 0.4617], ["N", 0.5, 0.8333, 0.4617], ["N", 0.5, 0.3333, 0.4617], ["N", 0.6667, 0.6667, 0.4617], ["N", 0.8333, 1.0, 0.4617], ["N", 0.6667, 0.1667, 0.4617], ["N", 0.8333, 0.5, 0.4617], ["N", 0.0, 0.8333, 0.4617], ["N", 1.0, 0.3333, 0.4617], ["Ga", 0.1667, 0.6667, 0.4211], ["Ga", 0.3333, 1.0, 0.4211], ["Ga", 0.1667, 0.1667, 0.4211], ["Ga", 0.3333, 0.5, 0.4211], ["Ga", 0.5, 0.8333, 0.4211], ["Ga", 0.5, 0.3333, 0.4211], ["Ga", 0.6667, 0.6667, 0.4211], ["Ga", 0.8333, 1.0, 0.4211], ["Ga", 0.6667, 0.1667, 0.4211], ["Ga", 0.8333, 0.5, 0.4211], ["Ga", 0.0, 0.8333, 0.4211], ["Ga", 1.0, 0.3333, 0.4211], ["N", 0.0, 0.5, 0.4078], ["N", 0.1667, 0.8333, 0.4078], ["N", 0.0, 0.0, 0.4078], ["N", 0.1667, 0.3333, 0.4078], ["N", 0.3333, 0.6667, 0.4078], ["N", 0.3333, 0.1667, 0.4078], ["N", 0.5, 0.5, 0.4078], ["N", 0.6667, 0.8333, 0.4078], ["N", 0.5, 0.0, 0.4078], ["N", 0.6667, 0.3333, 0.4078], ["N", 0.8333, 0.6667, 0.4078], ["N", 0.8333, 0.1667, 0.4078], ["Ga", 0.0, 0.5, 0.3671], ["Ga", 0.1667, 0.8333, 0.3671], ["Ga", 0.0, 0.0, 0.3671], ["Ga", 0.1667, 0.3333, 0.3671], ["Ga", 0.3333, 0.6667, 0.3671], ["Ga", 0.3333, 0.1667, 0.3671], ["Ga", 0.5, 0.5, 0.3671], ["Ga", 0.6667, 0.8333, 0.3671], ["Ga", 0.5, 0.0, 0.3671], ["Ga", 0.6667, 0.3333, 0.3671], ["Ga", 0.8333, 0.6667, 0.3671], ["Ga", 0.8333, 0.1667, 0.3671], ["N", 0.1667, 0.6667, 0.3538], ["N", 0.3333, 1.0, 0.3538], ["N", 0.1667, 0.1667, 0.3538], ["N", 0.3333, 0.5, 0.3538], ["N", 0.5, 0.8333, 0.3538], ["N", 0.5, 0.3333, 0.3538], ["N", 0.6667, 0.6667, 0.3538], ["N", 0.8333, 1.0, 0.3538], ["N", 0.6667, 0.1667, 0.3538], ["N", 0.8333, 0.5, 0.3538], ["N", 0.0, 0.8333, 0.3538], ["N", 1.0, 0.3333, 0.3538], ["H", 0.3333, 1.0, 0.3326], ["H", 0.1667, 0.1667, 0.3326], ["H", 0.3333, 0.5, 0.3326], ["H", 0.5, 0.8333, 0.3326], ["H", 0.6667, 0.6667, 0.3326], ["H", 0.6667, 0.1667, 0.3326], ["H", 0.8333, 0.5, 0.3326], ["H", 0.0, 0.8333, 0.3326], ["H", 1.0, 0.3333, 0.3326], ["Ga", 0.9982, 0.4959, 0.0008], ["Ga", 0.1663, 0.8314, 0.9996], ["Ga", 0.0017, 0.9978, 0.0009], ["Ga", 0.1647, 0.3281, 0.9981], ["Ga", 0.3321, 0.6687, 0.9977], ["Ga", 0.3369, 0.1639, 0.9988], ["Ga", 0.5027, 0.5033, 0.0058], ["Ga", 0.6632, 0.827, 0.9996], ["Ga", 0.4988, 0.9963, 0.9987], ["Ga", 0.6673, 0.3343, 0.0029], ["Ga", 0.8355, 0.6646, 0.0006], ["Ga", 0.8365, 0.1638, 0.9983], ["N", 0.1648, 0.6633, 0.0133], ["N", 0.3351, 0.9992, 0.0134], ["N", 0.1731, 0.1672, 0.0132], ["N", 0.3318, 0.4999, 0.0111], ["N", 0.4994, 0.8312, 0.0131], ["N", 0.4994, 0.334, 0.014], ["N", 0.6706, 0.6659, 0.0146], ["N", 0.8299, 0.9941, 0.0131], ["N", 0.6675, 0.1644, 0.0115], ["N", 0.8325, 0.498, 0.0153], ["N", 0.0009, 0.8313, 0.0133], ["N", 0.001, 0.3301, 0.0133], ["Ga", 0.1663, 0.6665, 0.0535], ["Ga", 0.3336, 0.9998, 0.0535], ["Ga", 0.1681, 0.1672, 0.0534], ["Ga", 0.3307, 0.5001, 0.0536], ["Ga", 0.4997, 0.8332, 0.0534], ["Ga", 0.4991, 0.332, 0.0548], ["Ga", 0.6689, 0.6683, 0.0549], ["Ga", 0.8326, 0.9992, 0.0535], ["Ga", 0.6669, 0.165, 0.0532], ["Ga", 0.834, 0.5005, 0.0548], ["Ga", 0.0008, 0.8334, 0.0538], ["Ga", 0.9998, 0.3327, 0.0535], ["N", 0.0, 0.5, 0.0673], ["N", 0.1667, 0.8333, 0.0673], ["N", 0.0, 0.0, 0.0673], ["N", 0.1667, 0.3333, 0.0673], ["N", 0.3333, 0.6667, 0.0673], ["N", 0.3333, 0.1667, 0.0673], ["N", 0.5, 0.5, 0.0673], ["N", 0.6667, 0.8333, 0.0673], ["N", 0.5, 0.0, 0.0673], ["N", 0.6667, 0.3333, 0.0673], ["N", 0.8333, 0.6667, 0.0673], ["N", 0.8333, 0.1667, 0.0673], ["Ga", 0.0, 0.5, 0.1079], ["Ga", 0.1667, 0.8333, 0.1079], ["Ga", 0.0, 0.0, 0.1079], ["Ga", 0.1667, 0.3333, 0.1079], ["Ga", 0.3333, 0.6667, 0.1079], ["Ga", 0.3333, 0.1667, 0.1079], ["Ga", 0.5, 0.5, 0.1079], ["Ga", 0.6667, 0.8333, 0.1079], ["Ga", 0.5, 0.0, 0.1079], ["Ga", 0.6667, 0.3333, 0.1079], ["Ga", 0.8333, 0.6667, 0.1079], ["Ga", 0.8333, 0.1667, 0.1079], ["N", 0.1667, 0.6667, 0.1212], ["N", 0.3333, 1.0, 0.1212], ["N", 0.1667, 0.1667, 0.1212], ["N", 0.3333, 0.5, 0.1212], ["N", 0.5, 0.8333, 0.1212], ["N", 0.5, 0.3333, 0.1212], ["N", 0.6667, 0.6667, 0.1212], ["N", 0.8333, 1.0, 0.1212], ["N", 0.6667, 0.1667, 0.1212], ["N", 0.8333, 0.5, 0.1212], ["N", 0.0, 0.8333, 0.1212], ["N", 1.0, 0.3333, 0.1212], ["Ga", 0.1667, 0.6667, 0.1619], ["Ga", 0.3333, 1.0, 0.1619], ["Ga", 0.1667, 0.1667, 0.1619], ["Ga", 0.3333, 0.5, 0.1619], ["Ga", 0.5, 0.8333, 0.1619], ["Ga", 0.5, 0.3333, 0.1619], ["Ga", 0.6667, 0.6667, 0.1619], ["Ga", 0.8333, 1.0, 0.1619], ["Ga", 0.6667, 0.1667, 0.1619], ["Ga", 0.8333, 0.5, 0.1619], ["Ga", 0.0, 0.8333, 0.1619], ["Ga", 1.0, 0.3333, 0.1619], ["N", 0.0, 0.5, 0.1752], ["N", 0.1667, 0.8333, 0.1752], ["N", 0.0, 0.0, 0.1752], ["N", 0.1667, 0.3333, 0.1752], ["N", 0.3333, 0.6667, 0.1752], ["N", 0.3333, 0.1667, 0.1752], ["N", 0.5, 0.5, 0.1752], ["N", 0.6667, 0.8333, 0.1752], ["N", 0.5, 0.0, 0.1752], ["N", 0.6667, 0.3333, 0.1752], ["N", 0.8333, 0.6667, 0.1752], ["N", 0.8333, 0.1667, 0.1752], ["Ga", 0.0, 0.5, 0.2158], ["Ga", 0.1667, 0.8333, 0.2158], ["Ga", 0.0, 0.0, 0.2158], ["Ga", 0.1667, 0.3333, 0.2158], ["Ga", 0.3333, 0.6667, 0.2158], ["Ga", 0.3333, 0.1667, 0.2158], ["Ga", 0.5, 0.5, 0.2158], ["Ga", 0.6667, 0.8333, 0.2158], ["Ga", 0.5, 0.0, 0.2158], ["Ga", 0.6667, 0.3333, 0.2158], ["Ga", 0.8333, 0.6667, 0.2158], ["Ga", 0.8333, 0.1667, 0.2158], ["N", 0.1667, 0.6667, 0.2291], ["N", 0.3333, 1.0, 0.2291], ["N", 0.1667, 0.1667, 0.2291], ["N", 0.3333, 0.5, 0.2291], ["N", 0.5, 0.8333, 0.2291], ["N", 0.5, 0.3333, 0.2291], ["N", 0.6667, 0.6667, 0.2291], ["N", 0.8333, 1.0, 0.2291], ["N", 0.6667, 0.1667, 0.2291], ["N", 0.8333, 0.5, 0.2291], ["N", 0.0, 0.8333, 0.2291], ["N", 1.0, 0.3333, 0.2291], ["H", 0.3333, 1.0, 0.2503], ["H", 0.1667, 0.1667, 0.2503], ["H", 0.3333, 0.5, 0.2503], ["H", 0.5, 0.8333, 0.2503], ["H", 0.6667, 0.6667, 0.2503], ["H", 0.6667, 0.1667, 0.2503], ["H", 0.8333, 0.5, 0.2503], ["H", 0.0, 0.8333, 0.2503], ["H", 1.0, 0.3333, 0.2503], ["O", 0.5443, 0.3206, 0.8165], ["O", 0.7262, 0.1048, 0.6693], ["O", 0.8309, 0.637, 0.9632], ["O", 0.9593, 0.8866, 0.8407], ["O", 0.4709, 0.9718, 0.6201], ["Si", 0.4597, 0.538, 0.7817], ["O", 0.7335, 0.0164, 0.8359], ["O", 0.8187, 0.17, 0.6211], ["O", 0.1044, 0.4054, 0.8533], ["Si", 0.4495, 0.4698, 0.6542], ["O", 0.3683, 0.6997, 0.6207], ["O", 0.8098, 0.4671, 0.9195], ["O", 0.6695, 0.3106, 0.6199], ["Ti", 0.6216, 0.7777, 0.6885], ["O", 0.8989, 0.2396, 0.7179], ["O", 0.9465, 0.984, 0.6189], ["Si", 0.6256, 0.0412, 0.8538], ["O", 0.191, 0.8423, 0.9621], ["O", 0.3135, 0.0609, 0.7493], ["O", 0.8784, 0.4145, 0.6611], ["O", 0.8595, 0.147, 0.961], ["O", 0.0334, 0.8086, 0.7199], ["O", 0.519, 0.4547, 0.862], ["Si", 0.0038, 0.1519, 0.9515], ["O", 0.9472, 0.4718, 0.9644], ["Si", 0.6823, 0.5804, 0.7352], ["O", 0.1812, 0.1932, 0.7426], ["Si", 0.3214, 0.8321, 0.9503], ["O", 0.4992, 0.36, 0.9209], ["O", 0.291, 0.3508, 0.6637], ["O", 0.8239, 0.6301, 0.753], ["O", 0.9962, 0.8732, 0.6696], ["O", 0.9737, 0.5234, 0.8295], ["Ti", 0.2953, 0.7252, 0.7796], ["O", 0.2257, 0.6707, 0.8554], ["O", 0.0362, 0.1532, 0.8606], ["O", 0.1257, 0.4471, 0.6643], ["O", 0.5242, 0.0758, 0.7232], ["O", 0.6669, 0.3662, 0.9635], ["Si", 0.5839, 0.4699, 0.8309], ["O", 0.3842, 0.006, 0.6668], ["O", 0.3157, 0.6897, 0.9604], ["O", 0.0319, 0.9139, 0.8947], ["O", 0.9532, 0.3274, 0.9014], ["O", 0.0144, 0.0217, 0.9639], ["Ti", 0.3229, 0.8533, 0.8475], ["O", 0.814, 0.9357, 0.8813], ["Si", 0.9178, 0.9504, 0.907], ["Si", 0.9838, 0.3942, 0.7315], ["Si", 0.1366, 0.3132, 0.6532], ["O", 0.4707, 0.4852, 0.6214], ["O", 0.3995, 0.1818, 0.9626], ["Si", 0.2809, 0.148, 0.7264], ["O", 0.3637, 0.1466, 0.6209], ["O", 0.6128, 0.2373, 0.6805], ["Ti", 0.7376, 0.2622, 0.6478], ["O", 0.1922, 0.0563, 0.7003], ["Si", 0.1298, 0.5391, 0.8361], ["O", 0.1388, 0.299, 0.9605], ["Si", 0.8652, 0.5422, 0.8501], ["Si", 0.4465, 0.0386, 0.7533], ["Ti", 0.0892, 0.3023, 0.8839], ["Si", 0.4948, 0.838, 0.6335], ["Ti", 0.9912, 0.6553, 0.7398], ["O", 0.7842, 0.3971, 0.867], ["O", 0.5031, 0.8559, 0.667], ["Si", 0.598, 0.2126, 0.8084], ["O", 0.7666, 0.2849, 0.8086], ["Ti", 0.5329, 0.9903, 0.9125], ["O", 0.4013, 0.8785, 0.7587], ["Si", 0.3513, 0.0099, 0.6346], ["Ti", 0.156, 0.3055, 0.7656], ["Ti", 0.9443, 0.375, 0.795], ["Ti", 0.4593, 0.4631, 0.8974], ["Si", 0.563, 0.3421, 0.6944], ["O", 0.1254, 0.6901, 0.7648], ["O", 0.4888, 0.9082, 0.8688], ["O", 0.5374, 0.558, 0.8113], ["O", 0.9956, 0.1678, 0.6653], ["O", 0.6849, 0.1255, 0.883], ["O", 0.5522, 0.5298, 0.7565], ["O", 0.1591, 0.5279, 0.8035], ["O", 0.4164, 0.6552, 0.7767], ["O", 0.6086, 0.7445, 0.9652], ["O", 0.2706, 0.3864, 0.896], ["O", 0.1274, 0.2945, 0.6203], ["Si", 0.0337, 0.9292, 0.7012], ["O", 0.1964, 0.88, 0.6223], ["O", 0.8875, 0.683, 0.6209], ["O", 0.6169, 0.8982, 0.9218], ["O", 0.5516, 0.6354, 0.9134], ["O", 0.5387, 0.1389, 0.7787], ["O", 0.9611, 0.6796, 0.8683], ["O", 0.2023, 0.912, 0.8568], ["O", 0.9976, 0.1166, 0.9173], ["O", 0.5007, 0.6227, 0.6683], ["O", 0.5435, 0.096, 0.8336], ["O", 0.6489, 0.8791, 0.6204], ["Ti", 0.8417, 0.073, 0.6995], ["O", 0.0473, 0.5204, 0.6183], ["Si", 0.8297, 0.5004, 0.952], ["O", 0.1371, 0.4221, 0.7418], ["Ti", 0.0269, 0.7742, 0.6442], ["O", 0.9068, 0.4046, 0.7605], ["O", 0.7753, 0.9002, 0.6689], ["O", 0.9988, 0.2489, 0.7886], ["O", 0.4225, 0.2699, 0.7129], ["O", 0.5926, 0.1859, 0.9235], ["Si", 0.5288, 0.2656, 0.9425], ["Si", 0.6444, 0.7726, 0.9329], ["Si", 0.0391, 0.8489, 0.8648], ["O", 0.3476, 0.8676, 0.9166], ["O", 0.9946, 0.5266, 0.7153], ["O", 0.7536, 0.5612, 0.8323], ["O", 0.0826, 0.6697, 0.6629], ["O", 0.3173, 0.3868, 0.7838], ["O", 0.5508, 0.4191, 0.6674], ["O", 0.3279, 0.829, 0.8114], ["Si", 0.0395, 0.5154, 0.6513], ["O", 0.6798, 0.697, 0.7145], ["O", 0.6758, 0.4557, 0.7158], ["Ti", 0.5476, 0.0335, 0.6881], ["O", 0.9349, 0.9891, 0.7129], ["Ti", 0.8491, 0.0335, 0.6399], ["Ti", 0.787, 0.3161, 0.8992], ["Ti", 0.8865, 0.0008, 0.8481], ["O", 0.4747, 0.9659, 0.9605], ["O", 0.8113, 0.8361, 0.9285], ["O", 0.6566, 0.9456, 0.7097]]}, "definitions": "The barrier for holes is the channel's valence edge less the insulator's, and that for electrons is the insulator's conduction edge less the channel's. By our own rule, the glass's valence edge passes over one filled level for every 20 anions, which in oxides usually puts it 0.2 to 0.7 eV under the highest, and with nitrogen can put it further. Its conduction edge passes over up to as many empty levels that are spread over fewer than ten atoms.", "run_times": ["r²SCAN and HSE06 on the channel's crystal (4 atoms): 11 s on 16 vCPUs (Intel Xeon).", "melt, quench and vibrations of the glass with PET-MAD, 6 runs (111 atoms): 844 to 1,694 s each on 4 vCPUs (AMD EPYC, Intel Xeon).", "r²SCAN relaxation of the glass in the DFT code, 6 runs (111 atoms): 128 to 650 s each on 16 vCPUs (AMD EPYC).", "levels of the glass in the DFT code, once with HSE06 and twice with dielectric-dependent PBE0, 6 runs (111 atoms): 292 to 588 s each on 16 vCPUs (AMD EPYC, Intel Xeon).", "melt and quench of the insulator on the channel with PET-MAD, 10 runs (297 atoms): 1,269 to 1,766 s each on 16 vCPUs (AMD EPYC).", "r²SCAN relaxation of the stack in the DFT code, 10 runs (387 atoms): 393 to 1,180 s each on 16 vCPUs (AMD EPYC, Intel Xeon)."]}